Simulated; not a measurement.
{"formula": "Tl4MgU3Te8", "space_group": "R-3m", "property": "electric field gradients and quadrupole couplings", "method": {"name": "r²SCAN+rVV10", "program": "dft", "known_error": "In our tests on 74 crystals, none a known magnet or with a U, 83 quadrupole couplings lay typically 10% from the measured ones, but small ones can be far off, and in four salts with nearly degenerate d orbitals Fe's Mössbauer splittings were mostly 1.6 to 3 times too large."}, "notes": ["The gradients are for atoms at rest. Vzz is the tensor's principal value of largest size. A coupling is the size of eQVzz/h, for the isotope's tabulated quadrupole moment Q (Stone, IAEA, INDC(NDS)-0833, 2021). A site's number counts its element's sites in the structure's order.", "Spin–orbit coupling is left out, which can move the gradients at and beside Tl, U and Te. In our tests it moved some heavy elements' by next to nothing, and Bi's in Bi₂Se₃ by over half.", "We haven't compared a gradient at Tl1 and Tl2 with measurement, so the known error doesn't cover it.", "The gradients are those of the magnetic state, whose order, uneven filling of the orbitals or slight distortion can give a site a gradient or an asymmetry that the structure's symmetry forbids. Where it makes a site's atoms differ, the largest is given. An NQR line leaves out the hyperfine field of that order, which would split it.", "The remaining notes are on the crystal's structure and ground state.", "A partly filled 5f shell has several states in r²SCAN, and a calculation can end in one that is up to 0.1 eV per atom above the lowest, with another gap and another ranking of the magnetic orders. In our tests, r²SCAN's volumes for metals with moments on uranium ran from 4% too small to 7% too large.", "DFT can miss strong correlation in the 5f bands of uranium, so the real states at the Fermi level may be quite different.", "r²SCAN+rVV10 can give a metal moments that are too large, or that the real one lacks, and can choose the wrong order."], "caution": "Some of these results are doubtful; see the notes after them.", "structure": {"cell": {"a": 8.861, "c": 24.353}, "sites": [["Tl", "3a", 0, 0, 0], ["Tl", "9e", 0.5, 0, 0], ["Mg", "3b", 0, 0, 0.5], ["U", "9d", 0.5, 0, 0.5], ["Te", "6c", 0, 0, 0.2404], ["Te", "18h", 0.1629, 0.8371, 0.5714]], "relaxed_in": "r²SCAN+rVV10", "starting_structure": "a calculated one from the Alexandria database"}, "values": {"sites": {"Tl1": {"Vzz_1e21_V_per_m2": -3.15, "asymmetry": 0.0}, "Tl2": {"Vzz_1e21_V_per_m2": -3.91, "asymmetry": 0.38}, "Mg": {"Vzz_1e21_V_per_m2": -0.14, "asymmetry": 0.0, "Vzz_axis": "along c", "isotope": "25Mg", "quadrupole_coupling_size_MHz": 0.673, "highest_NQR_line_MHz": 0.202}, "U": {"Vzz_1e21_V_per_m2": null}, "Te1": {"Vzz_1e21_V_per_m2": 3.88, "asymmetry": 0.0}, "Te2": {"Vzz_1e21_V_per_m2": 6.57, "asymmetry": 0.24}}}, "ground_state": {"method": "r²SCAN+rVV10", "program": "dft", "energy_above_hull_meV_per_atom": 1, "magnetic_order": "ferromagnetic", "kind_of_order_is_decided_in_this_method": false}, "notes_on_the_results": {"notes": ["In 10²¹ V/m², Vzz comes out as +1.41 (asymmetry 0.45) at U. That isn't given as a value, since the f shell may be partly filled, and this calculation can't be relied on for which of its orbitals are filled.", "At Tl1, Tl2, Te1 and Te2, a coarser mesh of k-points may change the gradient by up to a quarter, or by 0.04 × 10²¹ V/m² where it is small.", "The remaining notes are on the crystal's structure and ground state.", "The ground state's moments on uranium are the spins alone, without the orbital moments that spin–orbit coupling brings. The real moments on uranium, and their order, may be quite different, and in many such metals they vanish.", "The magnetic order is undecided, since a further order might lie lower by a rougher run, and the search that included it couldn't be completed."]}, "run_times": {"this_property": ["r²SCAN+rVV10 single point with electric field gradients (16 atoms, 7×7×7 k-mesh, spin-polarised): 13 min on 32 vCPUs (Intel Xeon).", "r²SCAN+rVV10 single point with electric field gradients (16 atoms, 196 k-points, spin-polarised): 8.5 min on 16 vCPUs (AMD EPYC).", "Together these used 9.1 vCPU-hours."]}}